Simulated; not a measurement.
{"material": "amorphous Hf₀.₉Nb₀.₁O₂.₀₅ on GaN", "family": "amorphous insulators on GaN and silicon carbide", "design": {"channel": "GaN", "host": "Hf", "guest": "Nb", "share": 0.1, "nitrogen": 0}, "what": "one cell of amorphous Hf₀.₉Nb₀.₁O₂.₀₅", "formula": "Hf32Nb4O74", "method": "Quenched from the melt with the learned potential PET-MAD, which also gave the vibrations, and relaxed with its cell in r²SCAN (our DFT code). The gap with vibrations is from one snapshot, so its difference from the gap at rest is noisy. A gap is at Γ. It passes over one filled level for every 20 anions, and up to as many empty ones that are spread over fewer than ten atoms. The optical permittivity is from r²SCAN in VASP.", "check_against_measurements": {"summary": "Barriers for holes were compared with 18 photoemission values from three groups, mostly of simple oxides on GaN. A change of insulator within one group's values was 0.63 eV off, against 1.03 eV for predicting no change, but among the metal oxides alone it was hardly better than predicting no change. Barriers for electrons failed the same check (1.6 eV off, no better than no change), and oxynitrides, the interface's own dipole and the other properties are unchecked.", "properties": {"barrier for holes": {"bar": "missed, with an error in a change of 0.63 eV, where 0.5 was allowed and predicting no change gives 1.03", "least_change_taken_as_resolved": "0.65 eV"}}, "failed": {"barrier for electrons": "an error in a change of 1.63 eV, against a bar of 0.50 and 1.60 for predicting no change"}}, "known_limit": "Against 12 measured cases on GaN and SiC, ten of this method's conduction edges were within about 0.8 eV, as often high as low. MgO's was about 3 eV too low, and that of an oxide of Al and Ti 1.5 eV too high. So a change in the barrier for electrons between insulators was no better than predicting none.", "caveats": ["By our own rule, a cell is partly crystallised if its cations' strongest Bragg peak is over half a perfect crystal's. Glassy ones have 0.15 to 0.4 of it, and some lie between.", "The hybrid's gaps of these glasses can miss those of real films by about 2 eV either way. Silica's is 9.9 eV against a measured 8.9 (Afanas'ev and Stesmans, 2000), and MgO's barriers on GaN are 2.3 eV for holes and 0.1 for electrons, against a measured 1.2 and 2.8 (Supardan and colleagues, 2019)."], "quench_ps": 13.8, "partly_crystallised": false, "density_g_cm3": 8.532, "optical_permittivity_zz": 4.251, "gap_ev": {"r2scan": 4.303, "hse06": 5.441, "dielectric_dependent_pbe0": 6.073, "dielectric_dependent_pbe0_with_vibrations": 5.821}, "cations": {"Hf": {"anions_around": 6.656, "median_bond_angstrom": 2.112}, "Nb": {"anions_around": 6.25, "median_bond_angstrom": 2.034}}, "largest_force_left_ev_angstrom": 0.028, "structure_from_learned_potential": {"lattice_angstrom": [[11.369, 0.0, 0.0], [0.0, 11.369, 0.0], [0.0, 0.0, 11.369]], "sites_fractional": [["Nb", 0.6587, 0.5476, 0.6478], ["O", 0.057, 0.7227, 0.0629], ["O", 0.6005, 0.6433, 0.5231], ["Hf", 0.1051, 0.9204, 0.0958], ["Hf", 0.2528, 0.0035, 0.6135], ["Nb", 0.4771, 0.8241, 0.5284], ["O", 0.6437, 0.9175, 0.8178], ["Hf", 0.4793, 0.6178, 0.3511], ["Hf", 0.278, 0.4538, 0.5421], ["O", 0.6257, 0.1032, 0.9624], ["Hf", 0.2279, 0.7, 0.7314], ["O", 0.3756, 0.7209, 0.4482], ["O", 0.4329, 0.4682, 0.4442], ["Hf", 0.8472, 0.9504, 0.2452], ["Hf", 0.1455, 0.1805, 0.4165], ["Hf", 0.1541, 0.5932, 0.9787], ["O", 0.4367, 0.4826, 0.2345], ["O", 0.2736, 0.1307, 0.311], ["Hf", 0.0075, 0.9013, 0.5403], ["O", 0.7099, 0.318, 0.9198], ["O", 0.1011, 0.9172, 0.9242], ["O", 0.9448, 0.3213, 0.7471], ["O", 0.0581, 0.7828, 0.405], ["Hf", 0.842, 0.2161, 0.8587], ["O", 0.0229, 0.1507, 0.8608], ["O", 0.8776, 0.8919, 0.071], ["Hf", 0.9813, 0.9699, 0.821], ["O", 0.4731, 0.8832, 0.9394], ["O", 0.6977, 0.76, 0.9894], ["O", 0.6606, 0.3787, 0.6021], ["O", 0.9059, 0.7937, 0.8515], ["O", 0.0137, 0.246, 0.2967], ["O", 0.392, 0.9572, 0.5117], ["O", 0.1388, 0.1, 0.0724], ["Nb", 0.3293, 0.3703, 0.8091], ["Hf", 0.8244, 0.2474, 0.3193], ["O", 0.8313, 0.5022, 0.6625], ["O", 0.663, 0.9186, 0.1533], ["O", 0.263, 0.7432, 0.8987], ["O", 0.7941, 0.7792, 0.2766], ["Hf", 0.0956, 0.2273, 0.7022], ["O", 0.6142, 0.4385, 0.0686], ["O", 0.7937, 0.1129, 0.2192], ["O", 0.1923, 0.3787, 0.6842], ["O", 0.0008, 0.5456, 0.3017], ["Hf", 0.5752, 0.7487, 0.8283], ["O", 0.2336, 0.1791, 0.5757], ["O", 0.1731, 0.8362, 0.6324], ["O", 0.081, 0.6255, 0.8], ["O", 0.6487, 0.5991, 0.2992], ["Hf", 0.5019, 0.333, 0.3254], ["O", 0.4036, 0.3684, 0.6549], ["O", 0.7689, 0.1884, 0.697], ["Hf", 0.489, 0.0409, 0.8405], ["O", 0.7251, 0.6898, 0.7298], ["O", 0.4779, 0.7038, 0.1746], ["Hf", 0.906, 0.6433, 0.7498], ["O", 0.8699, 0.5625, 0.9173], ["O", 0.7769, 0.1699, 0.4764], ["O", 0.3165, 0.5908, 0.6382], ["O", 0.4942, 0.2311, 0.4656], ["O", 0.5718, 0.0822, 0.6671], ["O", 0.5543, 0.5518, 0.7639], ["Hf", 0.453, 0.523, 0.0644], ["O", 0.645, 0.8835, 0.5571], ["O", 0.5713, 0.7978, 0.3655], ["O", 0.8624, 0.3865, 0.1906], ["O", 0.6737, 0.3556, 0.3119], ["O", 0.4886, 0.6573, 0.9553], ["Hf", 0.8486, 0.3222, 0.5935], ["Hf", 0.8022, 0.5131, 0.3041], ["Hf", 0.5385, 0.2527, 0.6306], ["Hf", 0.653, 0.7434, 0.1696], ["O", 0.1172, 0.0122, 0.4634], ["O", 0.9222, 0.3042, 0.995], ["Hf", 0.8862, 0.7197, 0.0148], ["Nb", 0.0103, 0.6386, 0.4487], ["O", 0.4695, 0.2406, 0.1751], ["Hf", 0.7126, 0.9495, 0.9823], ["O", 0.9575, 0.7286, 0.6003], ["Hf", 0.7951, 0.4378, 0.0286], ["O", 0.862, 0.395, 0.431], ["O", 0.2779, 0.9112, 0.1239], ["O", 0.4825, 0.2422, 0.8151], ["Hf", 0.7366, 0.0365, 0.5946], ["O", 0.1948, 0.3698, 0.3859], ["O", 0.2111, 0.2937, 0.1395], ["Hf", 0.0905, 0.3955, 0.2437], ["O", 0.4589, 0.7854, 0.6921], ["O", 0.0842, 0.0354, 0.6858], ["O", 0.879, 0.9578, 0.6616], ["O", 0.4071, 0.3798, 0.9717], ["O", 0.2132, 0.2635, 0.8661], ["O", 0.0076, 0.2385, 0.5472], ["O", 0.0158, 0.9637, 0.2389], ["Hf", 0.0949, 0.2567, 0.9994], ["O", 0.8407, 0.0437, 0.9013], ["O", 0.7967, 0.6029, 0.1302], ["O", 0.273, 0.5128, 0.8609], ["Hf", 0.7292, 0.771, 0.4423], ["Hf", 0.5414, 0.2585, 0.9989], ["Hf", 0.3672, 0.7832, 0.0363], ["O", 0.2901, 0.613, 0.0851], ["O", 0.3382, 0.0225, 0.7586], ["O", 0.4072, 0.1234, 0.9922], ["O", 0.8347, 0.6237, 0.4462], ["O", 0.0872, 0.4502, 0.0605], ["O", 0.1232, 0.554, 0.5217], ["O", 0.8438, 0.9239, 0.4407], ["Hf", 0.3071, 0.1406, 0.1423]]}, "structure_after_r2scan": {"lattice_angstrom": [[10.685, -0.371, 0.241], [-0.371, 11.245, 0.3], [0.241, 0.3, 11.799]], "sites_fractional": [["Nb", 0.6319, 0.5077, 0.6743], ["O", 0.0704, 0.7162, 0.0658], ["O", 0.5941, 0.6251, 0.5638], ["Hf", 0.0957, 0.9121, 0.1026], ["Hf", 0.268, 0.0244, 0.6125], ["Nb", 0.4434, 0.7517, 0.5462], ["O", 0.6403, 0.9481, 0.7871], ["Hf", 0.4571, 0.5924, 0.3118], ["Hf", 0.2809, 0.4905, 0.5266], ["O", 0.6388, 0.1294, 0.9307], ["Hf", 0.2537, 0.7662, 0.7487], ["O", 0.3358, 0.6452, 0.4309], ["O", 0.4343, 0.4359, 0.4198], ["Hf", 0.8498, 0.9506, 0.2554], ["Hf", 0.1569, 0.211, 0.4249], ["Hf", 0.1554, 0.598, 0.9699], ["O", 0.4201, 0.462, 0.203], ["O", 0.3069, 0.1795, 0.3087], ["Hf", 0.0048, 0.8966, 0.5275], ["O", 0.7213, 0.3441, 0.9092], ["O", 0.054, 0.8955, 0.9348], ["O", 0.9391, 0.3324, 0.751], ["O", 0.0824, 0.7806, 0.4164], ["Hf", 0.8275, 0.2073, 0.866], ["O", 0.014, 0.1572, 0.8627], ["O", 0.8937, 0.8673, 0.106], ["Hf", 0.992, 0.9779, 0.8006], ["O", 0.4996, 0.9086, 0.9539], ["O", 0.7163, 0.7827, 0.9782], ["O", 0.6531, 0.3524, 0.6077], ["O", 0.8996, 0.7946, 0.8119], ["O", 0.0142, 0.2406, 0.3179], ["O", 0.3555, 0.8844, 0.5417], ["O", 0.1405, 0.0873, 0.0546], ["Nb", 0.3587, 0.4002, 0.7968], ["Hf", 0.8106, 0.2392, 0.3377], ["O", 0.818, 0.4948, 0.6608], ["O", 0.6676, 0.9192, 0.1522], ["O", 0.2699, 0.766, 0.9161], ["O", 0.7705, 0.7828, 0.2946], ["Hf", 0.1015, 0.2595, 0.72], ["O", 0.6182, 0.4443, 0.0593], ["O", 0.7923, 0.1107, 0.2355], ["O", 0.2221, 0.4053, 0.6822], ["O", 0.0154, 0.5532, 0.3017], ["Hf", 0.5987, 0.7675, 0.8238], ["O", 0.295, 0.2048, 0.5599], ["O", 0.1296, 0.8714, 0.6655], ["O", 0.0999, 0.6484, 0.7997], ["O", 0.6396, 0.5886, 0.2879], ["Hf", 0.4764, 0.3041, 0.305], ["O", 0.439, 0.434, 0.635], ["O", 0.7711, 0.1721, 0.709], ["Hf", 0.4736, 0.0569, 0.8279], ["O", 0.711, 0.6524, 0.7562], ["O", 0.4898, 0.7142, 0.1709], ["Hf", 0.9122, 0.6362, 0.7408], ["O", 0.8974, 0.5717, 0.9188], ["O", 0.7791, 0.1603, 0.4948], ["O", 0.3051, 0.6448, 0.6292], ["O", 0.525, 0.2055, 0.435], ["O", 0.5273, 0.0914, 0.6485], ["O", 0.5373, 0.4812, 0.8116], ["Hf", 0.4436, 0.5191, 0.0326], ["O", 0.6298, 0.8646, 0.5701], ["O", 0.5409, 0.7578, 0.4008], ["O", 0.8882, 0.3879, 0.1976], ["O", 0.6713, 0.3512, 0.294], ["O", 0.5018, 0.6765, 0.9538], ["Hf", 0.8474, 0.316, 0.5971], ["Hf", 0.7988, 0.5043, 0.2994], ["Hf", 0.4877, 0.256, 0.5865], ["Hf", 0.6808, 0.7337, 0.1604], ["O", 0.1364, 0.0328, 0.485], ["O", 0.9085, 0.2854, 0.0079], ["Hf", 0.9114, 0.7495, 0.9806], ["Nb", 0.0075, 0.6307, 0.4439], ["O", 0.4921, 0.2173, 0.1555], ["Hf", 0.6833, 0.9626, 0.9894], ["O", 0.9256, 0.7261, 0.5851], ["Hf", 0.814, 0.4426, 0.0292], ["O", 0.8562, 0.39, 0.4329], ["O", 0.2868, 0.922, 0.1298], ["O", 0.4363, 0.2418, 0.777], ["Hf", 0.7142, 0.025, 0.6184], ["O", 0.1931, 0.3928, 0.3834], ["O", 0.1994, 0.2787, 0.14], ["Hf", 0.0832, 0.3976, 0.2343], ["O", 0.4563, 0.7625, 0.7217], ["O", 0.1347, 0.0851, 0.713], ["O", 0.8925, 0.9729, 0.6502], ["O", 0.404, 0.3616, 0.9673], ["O", 0.2027, 0.3048, 0.8664], ["O", 0.0321, 0.2566, 0.5594], ["O", 0.0334, 0.9693, 0.2491], ["Hf", 0.0927, 0.2549, 0.0007], ["O", 0.841, 0.0197, 0.9047], ["O", 0.8108, 0.6072, 0.1247], ["O", 0.3072, 0.5322, 0.8795], ["Hf", 0.7185, 0.7589, 0.4606], ["Hf", 0.5511, 0.2712, 0.9967], ["Hf", 0.3773, 0.7905, 0.0483], ["O", 0.2926, 0.6165, 0.086], ["O", 0.333, 0.9598, 0.7655], ["O", 0.4019, 0.1265, 0.9813], ["O", 0.8256, 0.6143, 0.4331], ["O", 0.086, 0.4456, 0.0551], ["O", 0.0931, 0.5379, 0.5397], ["O", 0.8456, 0.9169, 0.4375], ["Hf", 0.3072, 0.1278, 0.1374]]}, "run_times": ["r²SCAN and HSE06 on the channel's crystal in our DFT code (4 atoms): 11 s on 16 vCPUs (Intel Xeon).", "melt, quench and vibrations of the glass with PET-MAD, 6 runs (110 atoms): 1,547 to 1,748 s each on 4 vCPUs (AMD EPYC).", "r²SCAN relaxation of the glass in our DFT code, 6 runs (110 atoms): 543 to 1,457 s each on 16 vCPUs (Intel Xeon).", "levels of the glass in our DFT code, once with HSE06 and twice with dielectric-dependent PBE0, 6 runs (110 atoms): 823 to 1,585 s each on 16 vCPUs (Intel Xeon).", "melt and quench of the insulator on the channel with PET-MAD, 10 runs (287 atoms): 1,143 to 1,571 s each on 16 vCPUs (AMD EPYC).", "r²SCAN relaxation of the stack in our DFT code, 10 runs (377 atoms): 505 to 2,061 s each on 16 vCPUs (Intel Xeon)."]}